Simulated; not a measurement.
{"formula": "Sn2NbCl8", "space_group": "C2/m", "property": "Bader charges", "method": {"name": "r²SCAN+rVV10, with Bader's analysis of the density", "program": "our DFT code", "known_error": "In our tests on over 100 crystals, our DFT code's and VASP's mean charges of an element differed by 0.01 e in the median, and by about 0.3 e at most, in perchlorates, where our DFT code's match a calculation with all the electrons."}, "notes": ["Sites are numbered by element in the order of the structure's list, and are given only where an element's atoms differ by 0.05 e or more.", "A Bader charge is not an oxidation state: in a salt it's usually smaller, and in an alloy it also counts how the atoms share the space.", "Our own script averages the atoms' charges, and gives any maximum of the density on a bond between two like atoms of a non-metal or metalloid to those atoms.", "The values leave out spin–orbit coupling.", "The remaining notes are on the crystal's structure and ground state.", "Without a U, the gap in r²SCAN+rVV10 of a compound with moments on an open d shell can be several times too narrow.", "r²SCAN+rVV10 can choose the wrong magnetic order, or give one to a crystal that really has none."], "values": {"mean_charges_e": {"Sn": 1.37, "Nb": 2.2, "Cl": -0.62}, "charges_of_unlike_sites_e": {"Cl1": -0.57, "Cl2": -0.64, "Cl3": -0.63}, "mean_basin_volumes_Å3": {"Sn": 23.0, "Nb": 12.2, "Cl": 30.4}}, "structure": {"cell": {"a": 12.043, "b": 8.914, "c": 6.07, "beta": 109.89}, "sites": [["Sn", "4i", 0.3578, 0, 0.7126], ["Nb", "2a", 0, 0, 0], ["Cl", "4i", 0.1141, 0, 0.7541], ["Cl", "4i", 0.4083, 0, 0.1707], ["Cl", "8j", 0.134, 0.1869, 0.2505]], "relaxed_in": "r²SCAN+rVV10", "starting_structure": "a calculated one from the Alexandria database"}, "ground_state": {"method": "r²SCAN+rVV10", "program": "our DFT code", "energy_above_hull_meV_per_atom": 44, "magnetic_order": "antiferromagnetic"}, "run_times": {"this_property": ["Our DFT code, r²SCAN+rVV10 single point with Bader charges (22 atoms, 96 k-points, spin-polarised): 2.2 min on 16 vCPUs (Intel Xeon)."]}}